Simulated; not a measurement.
{"material": "amorphous Al₃₉Ta₃₆Ti₂₅ oxide", "nominal_atomic_percent": {"Al": 13.07, "O": 66.5, "Ta": 12.06, "Ti": 8.38}, "how_its_cells_were_made": "The learned potential PET-MAD-S 1.6 cooled 6 melts of about 100 atoms (starting temperature 3400 to 4400 K) at 75 to 97 K/ps, with its pressure corrected to DFT's, to 45% of their starting temperature, and then to 300 K in a few ps. VASP, in r²SCAN+rVV10 without spin, then relaxed each glass's atoms and volume at 0 K. Springs kept the hot anions from pairing. So fast a quench leaves more disorder than a real glass has, and the composition may really crystallise or unmix.", "cell": "Number 4 of 6. One cell's values scatter about the glass's.", "atoms_in_the_cell": {"Al": 12, "O": 64, "Ta": 12, "Ti": 8}, "structure": {"method": "A learned potential's quench, last relaxed in r²SCAN+rVV10 by our DFT code.", "cubic_cell_side_angstrom": 10.701, "positions_angstrom": {"Al": [[0.5, 10.07, 2.84], [6.96, 2.91, 8.25], [9.51, 2.33, 10.09], [10.0, 4.44, 2.14], [6.69, 4.35, 1.88], [7.67, 0.09, 9.32], [8.68, 4.75, 10.1], [4.83, 1.34, 9.89], [9.71, 7.48, 8.28], [8.03, 7.81, 10.51], [5.62, 5.17, 10.17], [2.5, 6.19, 10.37]], "O": [[1.57, 8.65, 3.07], [8.51, 3.38, 8.96], [2.63, 4.29, 2.55], [2.2, 4.31, 8.0], [6.41, 6.8, 9.85], [6.43, 2.85, 2.82], [8.33, 4.69, 2.79], [3.98, 8.44, 5.7], [3.79, 1.87, 3.04], [1.01, 10.52, 9.11], [7.04, 10.47, 2.5], [7.1, 2.33, 6.55], [5.31, 1.11, 0.84], [5.48, 6.27, 7.14], [9.31, 6.65, 4.4], [4.27, 8.25, 8.45], [3.08, 6.67, 1.26], [0.28, 3.38, 3.14], [8.73, 0.86, 10.4], [7.87, 10.06, 5.0], [4.04, 5.26, 4.5], [3.93, 7.38, 3.37], [10.61, 8.81, 7.27], [3.82, 2.73, 9.76], [5.84, 4.2, 8.65], [6.37, 1.39, 9.01], [8.09, 7.42, 7.54], [4.03, 10.61, 9.26], [1.89, 7.79, 9.85], [7.18, 4.6, 0.25], [1.56, 4.74, 10.46], [7.15, 9.12, 9.58], [4.34, 10.07, 3.03], [2.38, 10.34, 6.59], [4.78, 0.58, 6.55], [3.98, 5.67, 9.48], [0.09, 6.07, 2.22], [0.31, 2.34, 9.28], [4.3, 3.38, 6.63], [4.77, 8.66, 0.76], [2.46, 9.59, 0.75], [8.11, 8.04, 1.58], [6.07, 9.3, 7.03], [10.65, 10.09, 1.21], [8.92, 2.31, 4.41], [9.0, 6.39, 9.8], [1.41, 6.48, 4.92], [4.94, 4.6, 1.07], [0.89, 0.96, 3.4], [7.11, 4.71, 5.25], [10.62, 0.97, 6.15], [2.96, 6.18, 6.84], [1.86, 2.18, 0.82], [9.66, 3.76, 0.54], [6.07, 5.69, 2.88], [8.2, 0.16, 7.62], [9.9, 9.05, 3.56], [0.09, 6.18, 7.75], [2.12, 2.44, 4.98], [6.91, 7.77, 4.12], [6.15, 1.26, 4.59], [9.73, 8.59, 9.79], [0.14, 3.93, 5.97], [2.32, 1.86, 7.86]], "Ta": [[0.67, 9.29, 10.42], [0.11, 2.38, 4.96], [1.96, 3.1, 9.62], [6.35, 7.64, 8.1], [0.22, 7.22, 3.64], [3.3, 1.84, 6.38], [2.08, 2.48, 2.59], [7.21, 2.91, 4.65], [7.94, 9.02, 3.21], [5.44, 0.91, 2.66], [4.05, 5.55, 2.53], [6.9, 0.19, 6.29]], "Ti": [[3.5, 8.73, 2.16], [0.67, 10.37, 7.28], [4.05, 9.53, 7.07], [3.36, 6.8, 5.15], [4.21, 4.96, 7.73], [1.2, 5.3, 6.79], [7.54, 6.01, 4.05], [3.72, 9.04, 10.09]]}}, "density": {"method": "The volume that VASP's r²SCAN+rVV10 gave after the learned potential's quench.", "known_error": "It was 4% from the measured density (root mean square) in 45 oxide glasses and dense films.", "g_per_cm3": 5.29}, "thermal_conductivity": {"method": "Calculated by the harmonic theory of Allen and Feldman, in r²SCAN+rVV10 without spin, by our plane-wave PAW DFT code. That relaxed the cell's atoms again at its volume, to 0.003 eV/Å, and found its force constants by perturbation theory, at 500 eV and Γ. They were interpolated to 4×4×4 wavevectors, with the long-ranged forces of the Born charges. A mode's diffusivity sums its couplings to the others by the heat flux, and we gave that sum's delta function a Gaussian's standard deviation of 1.3 meV, which is four spacings of the lower half of the modes. The modes have Bose–Einstein statistics, and the structure is frozen at every temperature. Anharmonicity, the long free paths of sound waves, any electrons' heat and a film's interfaces are left out.", "known_error": "It usually reads low, and it failed its check on films. For about 55 bulk oxide glasses at room temperature, it gave a median 0.8 of the measured value, and 0.65 to 1.1 for eight in ten. About a quarter of those were measured as diffusivities, which we multiplied by our own heat capacities. For 19 oxide and nitride films the median was 0.8 too, but that range was 0.5 to 1.6, and it predicted the changes between one laboratory's films no better than assuming none. In–Zn and In–Ga–Zn oxides read 0.45 to 0.75, and no oxide of Hf or Zr could be checked. Other temperatures are nearly unchecked, and the cold values can be much lower still, as Si₃N₄'s was at 100 K.", "at_300_k_w_per_m_k": 0.799, "along_x_y_and_z_at_300_k_w_per_m_k": [0.795, 0.895, 0.708], "by_temperature_w_per_m_k": {"100 K": 0.37, "150 K": 0.527, "200 K": 0.645, "250 K": 0.733, "300 K": 0.799, "400 K": 0.888, "500 K": 0.94, "600 K": 0.973}}, "dielectric_response": {"method": "Perturbation theory in r²SCAN+rVV10 by our DFT code, on a shifted 2×2×2 mesh, with the ions' part from the harmonic modes at Γ. One soft mode can dominate that part in a cell.", "known_error": "These weren't themselves checked against measurements. In 356 oxide cells both constants were a median 2% above those of a method in VASP, whose static constant erred by about 25% against measured oxides. That one was 1.6 to 1.8 times too high for five of nine films with much La or Zr, and only 0.4 to 0.6 of the four highest measured constants, those of Nb₂O₅, SrTa₂O₆, LaLuO₃ and a bismuth borate.", "electronic_dielectric_constant": 3.86, "static_dielectric_constant": 13.1, "mean_born_charges_e": {"Al": 3.06, "O": -2.22, "Ta": 5.66, "Ti": 4.69}}, "run_times": ["r²SCAN+rVV10 relaxation, perturbation theory with a field and Allen–Feldman sums in our DFT code (96 atoms): 673 s on 16 vCPUs (AMD EPYC)."]}